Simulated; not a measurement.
{"formula": "NiAs2O6", "space_group": "P-31m", "property": "band gap and magnetic moments under pressure", "method": {"name": "r²SCAN+U (U = 2.4 eV on Ni), from cells of slightly less and more volume with the shape and atoms relaxed, at 0 K", "program": "dft", "known_error": "In our tests of r²SCAN on nine mostly stiff crystals without moments, the gap's dE/d ln V was on average 1.0 eV from the measured one and its dE/dP 7 meV per GPa, though a soft crystal's error per GPa can be many times that, and those tests say nothing of a magnet's slopes."}, "notes": ["The remaining notes are on the crystal's structure and ground state.", "In our tests on oxides of divalent Mn or Ni, the gap in r²SCAN with a U was mostly too narrow, by up to 1.8 eV.", "r²SCAN+U can choose the wrong magnetic order, or give one to a crystal that really has none."], "values": {"gap_slope_with_pressure_meV_per_GPa": 34.6, "gap_slope_with_log_volume_eV": -5.67, "least_direct_gap_slope_with_log_volume_eV": -6.5, "log_moment_slope_with_log_volume": -0.02, "hydrostatic_bulk_modulus_GPa": 164}, "structure": {"cell": {"a": 4.774, "c": 4.449}, "sites": [["Ni", "1a", 0, 0, 0], ["As", "2d", "1/3", "2/3", 0.5], ["O", "6k", 0.3621, 0, 0.2737]], "relaxed_in": "r²SCAN+U (U = 2.4 eV on Ni)", "starting_structure": "a calculated one from the Materials Project"}, "ground_state": {"method": "r²SCAN+U", "program": "dft", "energy_above_hull_meV_per_atom": 0, "band_gap_eV": 3.41, "magnetic_order": "antiferromagnetic"}, "notes_on_the_results": {"notes": ["With 2% less and more volume (steps of 0.02 in ln V), and the shape and atoms relaxed, in the same magnetic order, the pressure changes by +3.45 and −3.11 GPa, which is a bulk modulus of 164 GPa. Each 1% of volume changes a by 0.21% and c by 0.58%.", "The r²SCAN+U gap changes by +113 meV when squeezed and by −114 meV when stretched, so dE/d ln V is −5.67 eV and dE/dP is 34.6 meV per GPa.", "The least direct gap changes by +131 meV when squeezed and by −129 meV when stretched, so its dE/d ln V is −6.50 eV and its dE/dP is 39.6 meV per GPa.", "The integral of the spin density's size, which is 0.22 μB per atom, changes by +0.04% when squeezed and by −0.04% when stretched, so d ln m/d ln V is −0.02."]}, "run_times": {"this_property": ["r²SCAN+U relaxation in a fixed cell, 5 runs (18 atoms, 320 k-points, spin-polarised): from 10 s (3 steps) to 14 s (2 steps) on 16 vCPUs (AMD EPYC), summing to 62 s.", "r²SCAN+U single point with band energies, 3 runs (18 atoms, 320 k-points, bands at 26 k-points, spin-polarised): 8 to 12 s each on 16 vCPUs, summing to 28 s.", "Together these used 24 vCPU-minutes."]}}